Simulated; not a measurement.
{"formula": "Cd2GeAs4", "space_group": "Pnma", "property": "spin–orbit splittings at the band edges", "method": {"name": "r²SCAN with spin–orbit coupling", "program": "dft", "known_error": "In our tests on 11 semiconductors with no atom heavier than tellurium, r²SCAN's split-off energies were typically 5% under the measured ones (in Carrier and Wei, arXiv:cond-mat/0403409), while its gaps are usually too narrow, and its spin splittings have had only one test against measurement (Sakano et al., arXiv:1205.3005)."}, "notes": ["The bands, and so the gap, were made self-consistent with spin–orbit coupling, with no atom moved.", "The crystal has an inversion, which with time reversal keeps every level twofold, so no band's spins are split.", "Coordinates of k are in the reciprocal axes of the conventional cell."], "caution": "The crystal's structure or ground state is in some doubt; see the notes after the results.", "values": {"r²SCAN_gap_without_the_coupling_eV": 0.39, "r²SCAN_gap_with_the_coupling_eV": 0.39, "valence_top_at": "Γ", "conduction_bottom_at": "near k = (0, 0, 0.36)", "valence_spin_splitting_meV": 0, "valence_spin_splitting_coefficient_α_eV_Å": 0, "conduction_spin_splitting_meV": 0, "conduction_spin_splitting_coefficient_α_eV_Å": 0}, "structure": {"cell": {"a": 7.293, "b": 7.466, "c": 12.738}, "sites": [["Cd", "8d", 0.0948, 0.0211, 0.1298], ["Ge", "4c", 0.4184, 0.25, 0.9184], ["As", "4c", 0.0944, 0.25, 0.9621], ["As", "4c", 0.1103, 0.25, 0.4219], ["As", "8d", 0.044, 0.5108, 0.675]], "relaxed_in": "r²SCAN", "starting_structure": "a measured one from the Crystallography Open Database"}, "ground_state": {"method": "r²SCAN", "program": "dft", "energy_above_hull_meV_per_atom": 2, "magnetic_order": "none"}, "notes_on_the_results": {"notes": ["Without the coupling, neither edge is a threefold level that lies clear of the other bands, so no split-off energy is given.", "The remaining notes are on the crystal's structure and ground state.", "In r²SCAN, a gap as narrow as this crystal's is often half the real one, or less."]}, "run_times": {"this_property": ["r²SCAN+SOC single point with band energies (28 atoms, 24 k-points, with a search for the band edges over many further k-points): 57 min on 16 vCPUs (AMD EPYC)."]}}